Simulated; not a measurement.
{"formula": "C15H13Br2ClN2O3", "space_group": "P-1", "property": "Bader charges", "method": {"name": "r²SCAN+rVV10, with Bader's analysis of the density", "program": "our DFT code", "known_error": "In our tests on over 100 crystals, our DFT code's and VASP's mean charges of an element differed by 0.01 e in the median, and by about 0.3 e at most, in perchlorates, where our DFT code's match a calculation with all the electrons."}, "notes": ["Sites are numbered by element in the order of the structure's list, and are given only where an element's atoms differ by 0.05 e or more.", "A Bader charge is not an oxidation state: in a salt it's usually smaller, and in an alloy it also counts how the atoms share the space.", "Our own script averages the atoms' charges, and gives any maximum of the density on a bond between two like atoms of a non-metal or metalloid to those atoms.", "The remaining notes are on the crystal's structure and ground state.", "In a crystal of molecules, the gap in r²SCAN+rVV10 was typically 35 to 45% narrower than by G₀W₀ in our tests."], "values": {"mean_charges_e": {"C": 0.21, "H": 0.2, "O": -1.21, "N": -0.85, "Br": -0.07, "Cl": -0.25}, "charges_of_unlike_sites_e": {"C1": 0.0, "C2": 0.05, "C3": 0.05, "C4": 0.02, "C5": 0.67, "C6": 0.64, "C7": -0.08, "C8": -0.02, "C9": 1.47, "C10": -0.09, "C11": 0.0, "C12": 0.03, "C13": -0.03, "C14": -0.02, "C15": 0.46, "H1": 0.11, "H2": 0.52, "H3": 0.09, "H4": 0.11, "H5": 0.64, "H6": 0.08, "H7": 0.62, "H8": 0.08, "H9": 0.03, "H10": 0.03, "H11": 0.14, "H12": 0.1, "H13": 0.04}, "mean_basin_volumes_Å3": {"C": 9.7, "H": 5.5, "O": 16.1, "N": 11.9, "Br": 37.3, "Cl": 28.7}}, "structure": {"cell": {"a": 8.834, "b": 8.936, "c": 11.16, "alpha": 97.29, "beta": 111.64, "gamma": 99.88}, "sites": [["C", "2i", 0.0374, 0.0704, 0.2108], ["C", "2i", 0.0569, 0.5744, 0.227], ["C", "2i", 0.0528, 0.1615, 0.1224], ["C", "2i", 0.0833, 0.3902, 0.4155], ["C", "2i", 0.0777, 0.6071, 0.6767], ["C", "2i", 0.1002, 0.297, 0.5144], ["C", "2i", 0.0855, 0.51, 0.7665], ["C", "2i", 0.1828, 0.0525, 0.3086], ["C", "2i", 0.1801, 0.9632, 0.4112], ["C", "2i", 0.213, 0.5671, 0.3165], ["C", "2i", 0.2082, 0.2334, 0.1277], ["C", "2i", 0.2275, 0.4792, 0.4116], ["C", "2i", 0.3403, 0.1245, 0.3157], ["C", "2i", 0.3522, 0.2136, 0.2249], ["C", "2i", 0.4065, 0.0695, 0.8584], ["H", "2i", 0.0468, 0.645, 0.1538], ["H", "2i", 0.0859, 0.1196, 0.6714], ["H", "2i", 0.0864, 0.9811, 0.796], ["H", "2i", 0.2247, 0.304, 0.589], ["H", "2i", 0.1846, 0.7505, 0.6056], ["H", "2i", 0.2162, 0.3054, 0.058], ["H", "2i", 0.314, 0.036, 0.6633], ["H", "2i", 0.3491, 0.4756, 0.4828], ["H", "2i", 0.3977, 0.1489, 0.9369], ["H", "2i", 0.3664, 0.9496, 0.8666], ["H", "2i", 0.4511, 0.1091, 0.3929], ["H", "2i", 0.4743, 0.2698, 0.2304], ["H", "2i", 0.4632, 0.9087, 0.1307], ["O", "2i", 0.219, 0.6916, 0.679], ["O", "2i", 0.3012, 0.0989, 0.7359], ["O", "2i", 0.3092, 0.9661, 0.5064], ["N", "2i", 0.0288, 0.8759, 0.3971], ["N", "2i", 0.0341, 0.7905, 0.489], ["Br", "2i", 0.2993, 0.494, 0.8816], ["Br", "2i", 0.4078, 0.6775, 0.303], ["Cl", "2i", 0.128, 0.8126, 0.997]], "relaxed_in": "r²SCAN+rVV10", "starting_structure": "a measured one from the Crystallography Open Database"}, "ground_state": {"method": "r²SCAN+rVV10", "program": "our DFT code", "energy_above_hull_meV_per_atom": 316, "magnetic_order": "none"}, "notes_on_the_results": {"notes": ["The remaining notes are on the crystal's structure and ground state.", "Its volume ends 7% smaller than in the measured structure from which it began. The calculation leaves out thermal and zero-point expansion."]}, "run_times": {"this_property": ["Our DFT code, r²SCAN+rVV10 single point with Bader charges (72 atoms, 72 k-points): 45 s on 16 vCPUs (AMD EPYC)."]}}